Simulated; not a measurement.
{"step": "Ti(CH3)Cl3* → Ti(CH3)Cl2* + Cl*", "covered_by": "Al*, 24 in the cell, or 17.1 a nm²", "face": "Al₃Ti(110)", "about": "Part of a network of reactions for the thermal atomic layer deposition of Al3Ti on itself. The slab was cut from the crystal at rev-vdW-DF2's lattice (a = 3.833, c = 8.610 Å), and is 8.1 Å thick, with its lowest 57% of atoms held and Al outermost. In rev-vdW-DF2 it had the lowest surface energy of 23 endings of 9 low-index faces that aren't polar, each in its smallest cell, at chemical potentials midway between those of the film's equilibria with its two neighbouring solids. In rev-vdW-DF2's tests of this slab with Cl, CO and an adatom, a finer k-mesh than the energies' moved an energy of adsorption by up to 0.03 eV (1.9%), a wider cell (where the site was the same) by 0.007 eV (0.5%), and more held layers by 0.07 eV (4.5%), where the percentages are of those energies' mean size.", "method": "Plane-wave PAW DFT in our DFT code. rev-vdW-DF2 made the structures and vibrations, from starts that learned potentials proposed, and r²SCAN+rVV10, optB88-vdW and RPBE are single points on those structures. optB88-vdW is close kin to rev-vdW-DF2, so their agreement shows little. RPBE has no dispersion, so it binds large fragments too weakly, to the slab and to each other. A star marks what is adsorbed. Energies are electronic, with no zero-point energy unless they say so. PET-MAD ran with D3 dispersion. The slab is Al66Ti18, with its lowest 48 atoms held, in a cell of 1.40 nm² by 30 Å, with a dipole correction. Its k-mesh is 2×2 shifted for structures and 3×3 shifted for energies, which are extrapolated from a Gaussian smearing of 0.2 eV. Each energy had a search for lower electronic states. rev-vdW-DF2's also tested for a magnet, and the other methods have spin only where it found one. In a bond or a structure the slab's atoms are marked (s) and the layer's (l), and z is from the slab's highest atom under the layer alone. Atoms count as bonded within 1.22 times the sum of their covalent radii plus 0.1 Å, and hollows of different stacking aren't told apart. Wavenumbers are with the slab held still, so by the reduced mass the stretch of a bond to one of its atoms is too low, by up to about half where that atom is much the lighter. The layer is held still too, so the stretch of a heavy atom's bond to one of its light atoms can be several times too low. The layer serves as the surface. Its atoms stay near their places in the lowest arrangement found in which all touch the slab, and none of the slab's moves by over about 1.8 Å. Each energy is taken against that layer alone. Whatever the equation names is added to the whole layer. Whether such a layer would form, or last at a process's temperature, isn't tested here. Each reactant and product is at its lowest found, in a cell of its own with the whole layer. But Ti(CH3)Cl3* was sought by landing the free molecule, so a lower form may lie behind a barrier. A path may pass through such a form, and the values still count from the given one.", "the_layer_alone_in_rev-vdW-DF2": {"copies_by_their_bonds": {"Al to 1 Al": 12, "Al to 5 Al": 6, "Al to 4 Al and 1 Ti": 6}, "contacts_of_bonding_length_between_copies": {"Al–Al": 72}}, "search": "The learned potential PET-MAD began 18 scans and 40 guesses with the bonds half made, and refined the lowest. DFT tried 3 of its lowest paths, and a lower one may exist. Moves between sites are taken to be faster than the step.", "known_errors": ["Against 15 barriers of small molecules on Ru, Rh, Ir and NiAl, derived from measurements (three are those of functionals that match molecular beams, one of them RPBE), the mean absolute error was 0.41 eV (46% of the mean size) in rev-vdW-DF2, 0.50 (55%) in r²SCAN+rVV10, 0.35 (39%) in optB88-vdW and 0.16 (18%) in RPBE. On average rev-vdW-DF2 put the 7 from the gas 0.56 eV (77%) too low, the 5 splittings on the surface 0.29 eV (31%) too low and the 3 recombinations 0.28 eV (22%) too high. In rev-vdW-DF2, 29 differences between them of over 0.2 eV (0.87 on average) were 58% off, and 86% had the right sign. So rev-vdW-DF2 missed our pass mark (0.2 eV and 25%, with differences under 50% off and 85% right in sign). RPBE met it. Trends between faces are barely tested. No measured case had a halogen, a precursor or a large ligand, or was on Mo or a silicide.", "In all 26 whole reactions that were checked against tabulated enthalpies (of metal halides, carbonyls and RuO₄), all four methods put the way from the gaseous precursor to the film too far uphill, by a mean 1.6 to 1.9 eV a molecule (47% to 57% of the mean size). Their spread doesn't show this error, and how it's shared among the steps is unknown.", "That check is of clean faces. Among spectators only two values were checked, water's binding among O on Ru and CO's barrier to burning among O on Rh (with 0.44 of a layer, against the measured 0.5), and the mean absolute error was 0.18 eV (20% of the mean size) in rev-vdW-DF2, 0.33 (37%) in r²SCAN+rVV10, 0.18 (21%) in optB88-vdW and 0.27 (30%) in RPBE. These are too few for a pass.", "A lower arrangement may exist. A fragment that is no step's reactant has seldom had such a start.", "Of 161 random states and tops on covered faces, a search twice as long from another seed found one lower by over 0.1 eV for 29 (18%), by 1.12 eV at most, and only a higher one for 25. It found one for 1 of the 2 that had none.", "In 14 random cases with no spin in the narrower cells, VASP's r²SCAN+rVV10 gave the saddles' heights over their two ends within 0.008 eV of this program's on average (1.0% of their mean size), and 0.04 eV at worst."], "outcome": "The top is a saddle that was converged on DFT's forces, with a negative curvature along its mode. DFT relaxations from its two sides gave the structures before and after it. Those could stop at 0.05 eV/Å, so either may be a shelf and no true minimum. It's the highest point of a path of several stages, not all of which DFT followed.", "top_above_the_reactants_eV": {"covered": {"rev-vdW-DF2": 0.14, "r²SCAN+rVV10": 0.09, "optB88-vdW": 0.12, "RPBE": 0.39, "range": "0.30 eV, 162% of their mean size (0.05 eV without RPBE)"}, "clean": {"rev-vdW-DF2": 0.56, "r²SCAN+rVV10": 0.62, "optB88-vdW": 0.54, "RPBE": 0.4}}, "top_above_the_free_molecule_eV": {"covered": {"rev-vdW-DF2": -0.33, "r²SCAN+rVV10": -0.34, "optB88-vdW": -0.47, "RPBE": 0.62, "range": "1.09 eV, 248% of their mean size (0.14 eV without RPBE)", "signs": "differ, but only by RPBE's"}, "clean": {"rev-vdW-DF2": -1.69, "r²SCAN+rVV10": -1.71, "optB88-vdW": -1.71, "RPBE": -0.52}}, "rise_of_the_top_from_the_clean_face_eV": {"rev-vdW-DF2": 1.35, "r²SCAN+rVV10": 1.38, "optB88-vdW": 1.23, "RPBE": 1.14, "range": "0.24 eV, 19% of their mean size (0.15 eV without RPBE)", "signs": "agree"}, "rates": {"about": "By transition-state theory, at kT/h over the highest in free energy of the top and the two sides, with no tunnelling, diffusion or count of equivalent paths. Where two fragments meet, a constant is per site, and is to be multiplied by both coverages. The adsorbate's atoms vibrate harmonically on a rigid slab, with imaginary modes and those under 50 cm⁻¹ raised to that, which understates the entropy of what is loosely bound. They leave out the layer's own vibrations and the entropy of its arrangements. The products apart have no energy here, so no rise to them is counted.", "°C": [200, 300, 400], "forward": {"rev-vdW-DF2_zero_point_change_to_the_top_eV": -0.01, "rev-vdW-DF2_prefactor_over_the_top_at_300_°C_per_s": "4.2e+11", "log10_rate_constant_per_s": {"rev-vdW-DF2": [10.3, 10.5, 10.7], "r²SCAN+rVV10": [10.8, 10.9, 11.0], "optB88-vdW": [10.5, 10.7, 10.9], "RPBE": [7.6, 8.3, 8.8], "range": [3.2, 2.6, 2.2], "range_without_RPBE": [0.5, 0.4, 0.3]}}, "from_the_gas": {"about": "Of an ideal gas that is trapped at every collision, and then either leaves or takes this step, on 15 sites a nm².", "collisions_per_site_and_s_at_10_Pa": [6200.0, 5600.0, 5200.0], "log10_chance_per_collision": {"rev-vdW-DF2": [-1.1, -1.6, -1.8], "r²SCAN+rVV10": [-1.1, -1.5, -1.8], "optB88-vdW": [-0.2, -0.5, -0.9], "RPBE": [-11.2, -9.9, -9.0], "range": [11.0, 9.4, 8.1], "range_without_RPBE": [0.9, 1.1, 0.9]}}}, "in_rev-vdW-DF2": {"apart": {"Ti(CH3)Cl3*": "no bond to the slab"}, "along_the_path": {"before": {"eV_against_the_top_on_the_structures_mesh": -0.15, "parting_Ti1–Cl8_Å": 2.38, "bonded": "Ti to 2 Al; C to 1 Al; Cl to 1 Al"}, "top": {"eV_against_the_top_on_the_structures_mesh": 0.0, "parting_Ti1–Cl8_Å": 2.83, "bonded": "Ti to 1 Al; Cl to 1 Al"}, "after": {"eV_against_the_top_on_the_structures_mesh": -0.22, "parting_Ti1–Cl8_Å": 4.07, "bonded": "Ti to 2 Al; Cl to 1 Al"}}, "at_the_top": {"bonds_to_the_slab_Å": {"Ti1–Al(l)": [2.74], "Cl8–Al(l)": [2.23]}, "own_bonds_Å": {"Ti1–C2": 2.08, "C2–H3": 1.1, "C2–H4": 1.11, "C2–H5": 1.1, "Ti1–Cl6": 2.22, "Ti1–Cl7": 2.25, "Ti1–Cl8": 2.83}, "bader_charge_e": -0.83, "bader_charges_e": {"Ti1": 1.61, "C2": -0.45, "H3": -0.01, "H4": 0.02, "H5": -0.02, "Cl6": -0.56, "Cl7": -0.6, "Cl8": -0.82}, "work_function_eV": {"the_layer_alone": 4.32, "with_it": 4.87}, "wavenumbers_cm-1": "19i 21 32 35 56 67 106 117 135 170 173 235 259 348 402 436 496 529 1091 1344 1353 2877 2956 2993", "structure_Å": "Ti1 0.00 0.00 5.40; C2 -1.85 -0.94 5.60; H3 -2.73 -0.29 5.50; H4 -1.80 -1.29 6.65; H5 -1.95 -1.83 4.95; Cl6 -0.51 1.80 6.59; Cl7 1.21 -1.87 5.74; Cl8 2.51 1.26 5.12; Al(l) -0.13 0.55 2.72; Al(l) 2.67 0.66 2.98"}}, "notes": ["Ti(CH3)Cl3* is bound differently on the clean face (Ti to 4 Al and 1 Ti; C to 1 Al; Cl to 1 Al (×3)), so the two faces' values are of unlike states.", "Ti(CH3)Cl3* is taken as it lands from the gas, with no full bond from its Ti to the slab. A form with one may be much lower, and may be the one in which it lands on another face.", "In RPBE the reactant lies above the free molecule at this structure, so barriers and rates from that state mean little there."], "run_times": ["a search for a fragment's layers with the learned potential PET-MAD (114 atoms): 1,811 s on 16 vCPUs (AMD EPYC).", "anneals by molecular dynamics, and relaxations with a learned potential, and not DFT (108 atoms): 63 s on one shared H100.", "relaxations with a learned potential, and not DFT (108 atoms): 2 s on one shared H100.", "rev-vdW-DF2 relaxation of a slab in our DFT code, 4 runs (108 atoms): 74 to 128 s each on 16 vCPUs (AMD EPYC, Intel Xeon).", "rev-vdW-DF2 single point on a slab in our DFT code, with a search for lower electronic states, 4 runs (108 to 116 atoms): 25 to 887 s each on 16 vCPUs (AMD EPYC, Intel Xeon).", "a search for a fragment's poses with the learned potential PET-MAD (116 atoms): 839 s on 16 vCPUs (AMD EPYC).", "a search for a step's saddles with the learned potential PET-MAD (116 atoms): 2,353 s on 16 vCPUs (AMD EPYC).", "rev-vdW-DF2 search for a saddle and its ends in our DFT code, with the learned potential PET-MAD choosing the steps (116 atoms): 10,767 s on 16 vCPUs (Intel Xeon).", "r²SCAN+rVV10 single point on a slab in our DFT code, with a search for lower electronic states, 2 runs (108 to 116 atoms): 122 to 422 s each on 16 vCPUs (AMD EPYC, Intel Xeon).", "optB88-vdW single point on a slab in our DFT code, with a search for lower electronic states, 2 runs (108 to 116 atoms): 81 to 102 s each on 16 vCPUs (Intel Xeon).", "RPBE single point on a slab in our DFT code, with a search for lower electronic states, 2 runs (108 to 116 atoms): 51 to 158 s each on 16 vCPUs (Intel Xeon).", "rev-vdW-DF2 force constants of an adsorbate by finite differences in our DFT code, 2 runs (116 atoms): 569 to 967 s each on 16 vCPUs (Intel Xeon)."]}